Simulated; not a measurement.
{"formula": "W2MoS6", "space_group": "P3m1", "property": "Seebeck coefficient against doping and temperature", "of": {"carriers": "electrons"}, "method": {"name": "Boltzmann equation at a constant relaxation time, on HSE06's bands with spin–orbit coupling, as our own script fitted them to its levels and r²SCAN's", "program": "The DFT code and BoltzTraP2 26.3.1", "known_error": "In our tests on 16 doped crystals with gaps under 1 eV in r²SCAN, it missed 66 measured coefficients by 20 μV/K in the median, and nine in ten by under 70. Our checks add no k-points between the lines that a note describes, so a value can occasionally be off by several times what they show, above all where many bands cross near an edge, as in a supercell."}, "notes": ["Each mass is that of one parabolic band with as many electrons and the same conductivity or Seebeck coefficient.", "While one sign of carrier conducts, the coefficient depends on how the relaxation time changes with energy, and not on its length. The second set of values has scattering in proportion to the density of states, which in doped crystals missed measurements by more, nearly always falling short, and sometimes had the wrong sign.", "Doping only moves the Fermi level in the static crystal's bands, which is crude at 10²¹ per cm³. Phonon drag and polarons are left out, and whether the crystal can be so doped or so heated isn't calculated."], "caution": "Some of these results are doubtful; see the notes after them.", "values": {"net_doping_per_cm3": [1e+18, 1e+19, 1e+20, 1e+21], "seebeck_coefficient_microvolt_per_K": {"300 K": [-489, -293, -111, -56], "600 K": [-582, -385, -200, -99], "900 K": [-659, -462, -273, -134]}, "seebeck_coefficient_with_scattering_by_density_of_states_microvolt_per_K": {"300 K": [-455, -262, -93, -4], "600 K": [-531, -333, -140, -6], "900 K": [-576, -379, -184, -29]}, "seebeck_coefficient_by_axis_microvolt_per_K": {"a": {"300 K": [-489, -293, -110, -57], "600 K": [-579, -382, -196, -98], "900 K": [-654, -458, -269, -132]}, "c": {"300 K": [null, null, null, -53], "600 K": [null, -659, -428, -113], "900 K": [-810, -612, -402, -163]}}, "conductivity_over_relaxation_time_1e18_per_ohm_m_s": {"300 K": [0.046, 0.45, 4.2, 33], "600 K": [0.041, 0.41, 3.9, 31], "900 K": [0.036, 0.36, 3.5, 28]}, "conductivity_over_relaxation_time_by_axis_1e18_per_ohm_m_s": {"a": {"300 K": [0.069, 0.68, 6.3, 46], "600 K": [0.061, 0.6, 5.8, 44], "900 K": [0.053, 0.52, 5.0, 40]}, "c": {"300 K": [null, null, null, 7.5], "600 K": [null, 0.012, 0.18, 5.9], "900 K": [0.0029, 0.029, 0.33, 5.1]}}, "undoped_seebeck_coefficient_microvolt_per_K": {"600 K": -212, "900 K": -120}, "undoped_seebeck_coefficient_with_scattering_by_density_of_states_microvolt_per_K": {"600 K": 91, "900 K": 178}, "undoped_seebeck_coefficient_by_axis_microvolt_per_K": {"a": {"600 K": -264, "900 K": -137}, "c": {"600 K": 876, "900 K": 243}}, "undoped_conductivity_over_relaxation_time_1e18_per_ohm_m_s": {"600 K": 9.9e-06, "900 K": 0.0013}, "undoped_conductivity_over_relaxation_time_by_axis_1e18_per_ohm_m_s": {"a": {"600 K": 1.4e-05, "900 K": 0.0019}, "c": {"600 K": 1.3e-06, "900 K": 0.00018}}, "undoped_carriers_of_each_sign_per_cm3": {"600 K": 140000000000000.0, "900 K": 2e+16}, "fermi_level_above_the_conduction_band_bottom_eV": {"300 K": [-0.09, -0.03, 0.06, 0.28], "600 K": [-0.23, -0.11, 0.03, 0.26], "900 K": [-0.4, -0.22, -0.03, 0.23]}, "conductivity_mass_in_electron_masses": {"300 K": [0.61, 0.62, 0.67, 0.85], "600 K": [0.69, 0.69, 0.72, 0.91], "900 K": [0.78, 0.79, 0.81, 0.99]}, "seebeck_mass_in_electron_masses": {"300 K": [0.97, 0.96, 0.88, 1.9], "600 K": [0.99, 0.99, 1.0, 1.8], "900 K": [1.2, 1.2, 1.3, 1.7]}, "highest_power_factor_over_relaxation_time_1e10_W_per_m_K2_s": {"300 K": 11, "600 K": 30, "900 K": 51}, "doping_at_that_power_factor_per_cm3": {"300 K": 9e+20, "600 K": 1e+21, "900 K": 1e+21}, "seebeck_coefficient_at_that_power_factor_microvolt_per_K": {"300 K": -59, "600 K": -99, "900 K": -134}, "with_a_coefficient_of_at_least_100_microvolt_per_K": {"highest_power_factor_over_relaxation_time_1e10_W_per_m_K2_s": {"300 K": 5.7, "600 K": 30}, "doping_at_that_power_factor_per_cm3": {"300 K": 5e+19, "600 K": 1e+21}, "seebeck_coefficient_at_that_power_factor_microvolt_per_K": {"300 K": -162, "600 K": -100}}, "gap_of_these_bands_eV": 1.35}, "structure": {"cell": {"a": 3.17, "c": 19.295}, "sites": [["W", "1a", 0, 0, 0], ["W", "1b", "1/3", "2/3", 0.3237], ["Mo", "1a", 0, 0, 0.6467], ["S", "1a", 0, 0, 0.2427], ["S", "1a", 0, 0, 0.4047], ["S", "1b", "1/3", "2/3", 0.081], ["S", "1b", "1/3", "2/3", 0.566], ["S", "1b", "1/3", "2/3", 0.7274], ["S", "1b", "1/3", "2/3", 0.919]], "relaxed_in": "r²SCAN+rVV10", "starting_structure": "a calculated one from the Alexandria database"}, "ground_state": {"method": "r²SCAN+rVV10", "program": "dft", "energy_above_hull_meV_per_atom": 8, "magnetic_order": "none"}, "notes_on_the_results": {"notes": ["The bands are r²SCAN's, corrected by a fit to HSE06's own levels at 41 k-points. Near the edges the fit misses a point that is left out of it by about 5 meV, on average.", "The bands have a gap of 1.35 eV, against a gap of 1.00 eV in r²SCAN with spin–orbit coupling.", "The sums count the calculated bands' states within 1.2 eV of the band edges, with BoltzTraP2's limit on the Fermi function's argument (fd._FD_XMAX) set to 60. For the second set, our script finds the mean squared velocity at each energy in bins of 0.005 meV, on up to eight randomly shifted k-meshes.", "BoltzTraP2 interpolated the bands from 392 k-points that symmetry leaves distinct, and misses further points near the edges by about 9 meV. The crystal's lattice planes lie up to 19.3 Å apart, so each k-point near a band edge was put on a line of 16 across the zone, at right angles to those planes. As a check, the sums were repeated with lines of half as many, and with a Fourier series that is smoother from one line to the next, each time with other random shifts. That changes the given tables of Seebeck coefficients and conductivities by 5% or less, with a coefficient's size taken as at least 86 μV/K and at most 500. Any that it changes by over 5%, or doesn't give, is null, as is an axis's coefficient wherever its conductivity is. So is any mass or power factor that rests on one, or itself changes by over 10%, or whose best doping isn't settled. The values along an axis are null wherever it conducts under 2% as well as the best, since the fit's errors of a few meV can exceed the bands' own dispersion along it.", "The undoped values hang on the gap, and the coefficient above all on the assumption that electrons and holes have the same relaxation time. At 600 and 900 K the two sets disagree even in its sign, so the bands alone don't settle it. At 600 and 900 K they hold only for a perfect crystal, since a real one's defects can outnumber so few carriers. At 300 K so few carriers cross the gap that they aren't given.", "The values without an axis are for grains of all orientations side by side. It can conduct under 5% as well along c as it does at best, so the coefficient there is of little use, and a few carriers of the other sign can set it.", "The highest power factor is sought among the dopings of 10¹⁷ to 10²¹ per cm³ that give the coefficient the carriers' own sign, and leave the Fermi level within 0.5 eV of the gap. At 600 and 900 K it is still rising at one of those limits. At 300 and 600 K its coefficient is under 100 μV/K in size, so the carriers' own conduction of heat would leave a poor thermoelectric.", "The remaining notes are on the crystal's structure and ground state.", "At its size, the gap in r²SCAN+rVV10 is typically 20 to 40% too narrow, by our tests, and can be under half the real one."]}, "run_times": {"this_property": ["r²SCAN single point, 2 runs (9 atoms): 13 s (98 k-points) and 17 s (288 k-points) on 4 vCPUs (AMD EPYC).", "r²SCAN single point with band energies, 2 runs (9 atoms, 98 k-points): 8 s (bands at 16 k-points) and 17 s (bands at 72 k-points) on 4 vCPUs (AMD EPYC).", "r²SCAN+SOC single point with band energies, 3 runs (9 atoms, 98 k-points): from 10 s (bands at 38 k-points) to 44 s (bands at 72 k-points) on 16 vCPUs, summing to 67 s.", "r²SCAN+SOC single point with band energies, 2 runs (9 atoms, 98 k-points): 26 s (bands at 4 k-points) and 30 s (bands at 7 k-points) on 4 vCPUs (Intel Xeon).", "Gaussian-process model of a hybrid's correction to the bands, 3 runs: 1 to 2 s each on 4 vCPUs (AMD EPYC), summing to 4 s.", "HSE06+SOC single point with band energies, 2 runs (9 atoms, 36 k-points, light settings): 3.5 min (bands at 15 k-points) and 6.7 min (bands at 19 k-points) on 16 vCPUs (Intel Xeon).", "r²SCAN+SOC single point with band energies, 2 runs (9 atoms, 98 k-points): 36 s (bands at 158 k-points) and 39 s (bands at 159 k-points) on 16 vCPUs (Intel Xeon).", "BoltzTraP2, band interpolation and Boltzmann transport, 3 runs (9 atoms, 14 bands): from 18 s (200 irreducible k-points) to 49 s (392 irreducible k-points) on 4 vCPUs (AMD EPYC), summing to 1.9 min.", "Together these used 3.6 vCPU-hours."]}}